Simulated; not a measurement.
{"formula": "Rb2Cu(O2)Cl4", "space_group": "I4/mmm", "property": "effective masses", "method": {"name": "r²SCAN+rVV10 without spin–orbit coupling or phonons, as the bare bands' conductivity masses, averaged over each edge's carriers at 300 K", "program": "The DFT code and BoltzTraP2 26.3.1", "known_error": "We have no test on magnets or on bands as narrow as its holes', whose masses depend strongly on the functional, and whose real carriers often hop as small polarons."}, "notes": ["A carrier's mass is the harmonic mean over directions.", "The distance to the next band is the least at one k-point, among the states within 0.1 eV of the edge.", "The moments are held in their order, which a real crystal may have lost at 300 K. Another order, even of nearly the same energy, can halve or double a heavy mass.", "Values are capped at 50 mₑ. A heavier mass is only rough, and the interpolation's noise can make it far too light.", "The remaining notes are on the crystal's structure and ground state.", "Without a U, the gap in r²SCAN+rVV10 of a compound with moments on an open d shell can be several times too narrow.", "r²SCAN+rVV10 can choose the wrong magnetic order, or give one to a crystal that really has none."], "caution": "Some of these results are doubtful; see the notes after them.", "values": {"electron_mass_mₑ": 2.9, "electron_masses_by_direction_mₑ": {"in the ab plane": 1.9, "along c": "over 50"}, "electron_density_of_states_mass_mₑ": 4.3, "effective_density_of_conduction_states_at_300_K_per_cm3": 2.2e+20, "distance_to_the_next_conduction_band_of_its_spin_eV": 0.55, "hole_mass_mₑ": 8.7, "hole_masses_by_direction_mₑ": {"in the ab plane": 5.8, "along c": "over 50"}, "hole_density_of_states_mass_mₑ": 12, "effective_density_of_valence_states_at_300_K_per_cm3": 1e+21, "distance_to_the_next_valence_band_of_its_spin_eV": 0.75}, "structure": {"cell": {"a": 7.584, "c": 8.014}, "sites": [["Rb", "4d", 0, 0.5, 0.25], ["Cu", "2a", 0, 0, 0], ["O", "4e", 0, 0, 0.4248], ["Cl", "8h", 0.2112, 0.2112, 0]], "relaxed_in": "r²SCAN+rVV10", "starting_structure": "a calculated one, made by putting other elements into a structure from the Materials Project or the Crystallography Open Database and relaxing it with the learned potential PET-OMat"}, "ground_state": {"method": "r²SCAN+rVV10", "program": "dft", "energy_above_hull_meV_per_atom": 24, "magnetic_order": "antiferromagnetic"}, "notes_on_the_results": {"notes": ["Electrons: 1.93 mₑ in the ab plane and 56000 along c, with a harmonic mean of 2.89. Their density-of-states mass, with all bands and valleys, is 4.29 mₑ. At the edge's own wavevector, the next band of its spin lies 0.67 eV higher. Among the states within 0.1 eV of the edge, that vertical distance falls to about 0.55 eV.", "Holes: 5.80 mₑ in the ab plane and 2000 along c, with a harmonic mean of 8.68. Their density-of-states mass, with all bands and valleys, is 12.0 mₑ. At the edge's own wavevector, the next band of its spin lies 0.85 eV lower. Among the states within 0.1 eV of the edge, that vertical distance falls to about 0.75 eV.", "The gap of these bands, 1.22 eV, is well under HSE06's, 2.91, but HSE06 can overstate the gaps of such compounds, so either may be the nearer.", "The magnetic cell is twice as large as the crystal's primitive cell. That folds the bands, so the next band can be the same one, brought from another wavevector."]}, "run_times": {"this_property": ["r²SCAN+rVV10 single point with band energies, 3 runs (18 atoms, 96 k-points, spin-polarised): from 31 s (bands at 1 k-point) to 82 s (bands at 52 k-points) on 4 vCPUs (Intel Xeon), summing to 2.7 min.", "r²SCAN+rVV10 single point with band energies, 3 runs (18 atoms, 96 k-points, spin-polarised): from 42 s (bands at 120 k-points) to 1.9 min (bands at 320 k-points) on 16 vCPUs (Intel Xeon), summing to 4.2 min.", "BoltzTraP2, band interpolation and Boltzmann transport (18 atoms, 4 bands, 152 irreducible k-points): 6 s on 4 vCPUs (AMD EPYC).", "Together these used 77 vCPU-minutes."]}}